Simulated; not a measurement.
{"formula": "GdNiO3", "space_group": "R-3c", "property": "magnetic ground state among collinear orders", "method": {"name": "r²SCAN+U (U = 2.4 eV on Ni)", "program": "dft", "known_error": "On oxides and halides with a U in our tests, it told rightly whether a magnet has a net moment or is an antiferromagnet in 158 of 184, missed measured ordered moments by 0.3 μB on average, and gave an order to 10 of 11 that really have none. Its competing phases and elements may have used one too. Put on one zero, their energies agreed within 0.13 meV per atom in nine of ten, but about one magnetic run in fifty ended in another state."}, "notes": ["The moments are spins alone, and a site's is that within a sphere whose radius is about 0.4 of its atom's shortest bond.", "The polarisation is averaged over about 0.1 eV."], "caution": "Some of these results are doubtful; see the notes after them.", "values": {"magnetic_order": "ferromagnetic", "kind_of_order_is_decided_in_this_method": false, "net_moment_μB_per_formula_unit": 8.0, "magnetisation_T": 1.74, "site_moments_μB": {"Gd": 6.86, "Ni": 1.17, "O": -0.08}, "spin_polarisation_at_fermi_level_percent": 100, "whole_band_gap_of_the_insulating_spin_eV": 2.82, "list_of_orders": [{"order": "parallel spins", "energy_meV_per_magnetic_atom": 0}, {"order": "spins opposed in none of the Ni–Ni pairs at 3.77 Å, all of the Gd–Gd pairs at 3.77 Å and half of the Gd–Ni pairs at 3.15 Å", "energy_meV_per_magnetic_atom": 3.2}, {"order": "Gd opposed to Ni (spins opposed in none of the Ni–Ni pairs at 3.77 Å, none of the Gd–Gd pairs at 3.77 Å and all of the Gd–Ni pairs at 3.15 Å)", "energy_meV_per_magnetic_atom": 8.4}, {"order": "spins opposed in all of the Ni–Ni pairs at 3.77 Å, all of the Gd–Gd pairs at 3.77 Å and half of the Gd–Ni pairs at 3.15 Å (0.9 μB on Ni)", "energy_meV_per_magnetic_atom": 232}]}, "measured": ["Measured on GdNiO3 (Pnma): saturation moment per atom 1.5 μB (powder, in a saturating field, 2 K, magnetization to 14 T)."], "structure": {"cell": {"a": 5.423, "c": 12.612}, "sites": [["Gd", "6a", 0, 0, 0.25], ["Ni", "6b", 0, 0, 0], ["O", "18e", 0.4193, 0, 0.25]], "relaxed_in": "r²SCAN+U (U = 2.4 eV on Ni)", "starting_structure": "a calculated one from the Open Quantum Materials Database"}, "ground_state": {"method": "r²SCAN+U", "program": "dft", "energy_above_hull_meV_per_atom": 26}, "notes_on_the_results": {"notes": ["By their coarse meshes of k-points, the list's energies can be several meV off.", "The crystal lies 26 meV per atom above another structure of this formula, one from the Materials Project in space group Pnma.", "The magnetic order is undecided, since the lowest states are too close to rank with confidence. One of them has a net moment of 1.0 μB per formula unit, and the values are for another. The pairs of Ni spins that O bridges at over 140° are Ni–O–Ni at 3.77 Å (154°).", "This is the lowest state found from ten collinear starts. The list's distances and energies, per Gd or Ni atom, are from rougher runs with fewer k-points, on the structure relaxed from parallel spins. With the full k-points, and relaxed only where that promised a gain, the best other state of short period lies 8.5 meV per Gd or Ni atom higher. An order that turns over less often, as with two layers up and two down, lies closer to parallel spins, at +3.2 meV per Gd or Ni atom with the full k-points, but isn't counted as the best other state. The list leaves out further states, from +63 up.", "The Ni ions lie on a symmetry axis and, by a rough count from the net moment, may have their d level partly filled, and no run started from a Jahn–Teller distortion that alternates from ion to ion. So r²SCAN+U could have missed a gap that needs such a distortion, or an order of the orbitals or charges.", "The electrons with a U may settle in several states, and this is the lowest that a search found in this cell.", "It is a half-metal, with its gap in the minority spin.", "The crystal comes out as a metal with its U, which suits insulators: a U favours moments, and an order of charges or orbitals that would open a gap can be missed."]}}